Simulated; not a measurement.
{"formula": "BaLa2Se4", "space_group": "Cmcm", "property": "relaxed structure and formation energy", "method": {"name": "r²SCAN+rVV10", "program": "dft"}, "notes": ["A learned potential took the relaxation's first steps, and DFT finished it. No distortion of lower symmetry was looked for, except any that an order of spins or orbitals brings, so the crystal may be unstable against one.", "The hull is built from a list of measured and predicted phases of these elements, in the same method. Most of those were relaxed by a learned potential and then loosely by DFT, which in a few left the potential's cell as it was.", "A label such as Se1 counts that element's sites, in the structure's order.", "The formation energy is relative to bcc Ba, double hcp La and trigonal Se.", "The gap in r²SCAN+rVV10 is typically 20 to 30% too narrow, by our tests."], "values": {"formation_energy_eV_per_atom": -2.344, "energy_above_hull_meV_per_atom": 39, "cohesive_energy_eV_per_atom": 5.41, "band_gap_eV": 1.63, "gap_is_direct": false, "least_direct_gap_eV": 1.76, "density_g_per_cm3": 5.35, "volume_Å3_per_atom": 32.43, "magnetic_order": "none", "dimensions_of_bonding": 3, "is_polar": false, "nearest_neighbours_Å": {"La–Se": 2.9, "Ba–Se": 3.18}, "neighbours": {"Ba": "8 Se (2 at 3.18, 4 at 3.38 and 2 at 3.97 Å)", "La": "6 Se at 2.90 to 3.07 Å [LaSe₆ octahedron, angles 85 to 94°]", "Se1": "4 La at 3.07 Å and 2 Ba at 3.97 Å", "Se2": "2 La at 2.90 Å and 2 Ba at 3.18 Å", "Se3": "3 La (2 at 3.00 and 1 at 3.02 Å) and 2 Ba at 3.38 Å"}, "lowest_mixture_of_other_formulas": [{"formula": "Ba2La2Se5", "space_group": "Cmce", "share_of_atoms": 0.643, "formation_energy_eV_per_atom": -2.38, "structure_is_from": "Alexandria"}, {"formula": "La2Se3", "space_group": "Pnma", "share_of_atoms": 0.357, "formation_energy_eV_per_atom": -2.356, "structure_is_by_analogy": true}], "energy_above_that_mixture_meV_per_atom": 28}, "structure": {"cell": {"a": 4.364, "b": 14.355, "c": 14.494}, "sites": [["Ba", "4c", 0, 0.1124, 0.25], ["La", "8f", 0, 0.3661, 0.0686], ["Se", "4a", 0, 0, 0], ["Se", "4c", 0, 0.4511, 0.25], ["Se", "8f", 0, 0.2688, 0.616]], "relaxed_in": "r²SCAN+rVV10", "before_relaxation": {"source": "a calculated one from the Alexandria database", "space_group": "Cmcm", "cell": {"a": 4.397, "b": 14.459, "c": 14.595}, "sites": [["Ba", "4c", 0, 0.1116, 0.25], ["La", "8f", 0, 0.3664, 0.0684], ["Se", "4a", 0, 0, 0], ["Se", "4c", 0, 0.4501, 0.25], ["Se", "8f", 0, 0.2676, 0.615]]}}, "notes_on_the_results": {"notes": ["Through its 8 Se, Ba shares faces with 2 Ba, edges with 10 La, and corners with 2 Ba and 4 La. Through its 6 Se, La shares edges with 5 Ba and 5 La, and corners with 2 Ba and 3 La (La–Se–La 130 to 180°).", "The crystal lies 39 meV per atom above another structure of this formula, one from the Materials Project in space group I-42d. That structure has a formation energy of −2.383 eV per atom and 28.3 Å³ per atom, and is listed with 14 atoms in its primitive cell. On its own mesh of k-points, that structure's gap is 2.2 eV in r²SCAN+rVV10.", "No moments survive from a start with parallel spins.", "The band gap is indirect, from Γ to the zone-boundary point k = (0, 1, 0). The least direct gap lies at the zone-boundary point k = (0, 1, 0). Here k is in the reciprocal axes of the conventional cell."], "on_the_method": {"known_error": "On compounds with a large volume per atom in our tests, it missed measured formation enthalpies by 0.06 eV per atom and volumes by 1.7% on average. Its competing phases and elements may have used any of our builds. Put on one zero, their energies agreed within 0.13 meV per atom in nine of ten, but about one magnetic run in fifty ended in another state."}}, "run_times": {"relaxation_and_ground_state": ["The learned potential PET-MAD, first guess at the structure, which DFT may not use (14 atoms): 16 s on 4 vCPUs (AMD EPYC).", "r²SCAN+rVV10 single point, 2 runs (14 atoms): 23 s (80 k-points) and 24 s (24 k-points, spin-polarised) on 4 vCPUs (AMD EPYC).", "r²SCAN+rVV10 relaxation (14 atoms, 24 k-points, 5 steps): 11 s on 16 vCPUs (AMD EPYC).", "r²SCAN+rVV10 single point with band energies (14 atoms, 24 k-points, bands at 60 k-points): 17 s on 16 vCPUs (AMD EPYC).", "r²SCAN+rVV10 single point with band energies (14 atoms, 24 k-points, bands at 11 k-points): 19 s on 4 vCPUs (AMD EPYC).", "Together these used 13 vCPU-minutes."]}}